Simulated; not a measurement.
{"formula": "La3Ni2Rh2Si4", "space_group": "Immm", "property": "optical response and colour of a metal", "method": {"name": "r²SCAN", "program": "dft", "known_error": "In our tests on 21 metals, its reflectance near 633 nm missed the measured one by 4 percentage points in the median, but by 19 to 28 in copper, TiN and AuAl₂, and in an earlier test by 38 in VN."}, "notes": ["The spectrum is that of independent particles, without local fields or spin–orbit coupling. The free electrons' damping isn't calculated, but taken as 0.1 eV. The transitions between bands are smeared by 0.1 eV, and their lifetimes, which would smooth peaks and dips, are left out.", "A reflectance is a flat surface's at normal incidence, and the colour is that of its mirror reflection in daylight. They and ε are means over polarisations. The film is free-standing and has that mean ε, and the sunlight is AM1.5G. The sphere is far smaller than the wavelength, and a value for a range is a mean over photon energy. The dip is the lowest clear local minimum from 390 to 750 nm, and its place is only rough.", "r²SCAN misplaces the f levels of La, so the transitions from or to them are unreliable.", "The lowest plasmon is taken as the first energy at which ε₁ rises through zero with an ε₂ under 2, or under 5 if that zero is sharp. The strongest peak of energy loss can lie far higher. Over 8 eV ε₁ often grazes zero, so the plasmon can be many eV wide, and another zero could have counted. Its energy hasn't been tested against measurement."], "structure": {"cell": {"a": 4.132, "b": 4.199, "c": 24.169}, "sites": [["La", "2a", 0, 0, 0], ["La", "4j", 0.5, 0, 0.1494], ["Ni", "4i", 0, 0, 0.2488], ["Rh", "4j", 0.5, 0, 0.3979], ["Si", "4i", 0, 0, 0.4503], ["Si", "4j", 0.5, 0, 0.295]], "relaxed_in": "r²SCAN", "starting_structure": "a calculated one from the Open Quantum Materials Database"}, "values": {"unscreened_plasma_energy_of_free_electrons_eV": 3.57, "least_unscreened_plasma_energy_over_polarisations_eV": 2.39, "polarisation_of_plasmon_and_onset": "along a", "lowest_plasmon_eV": 14.66, "interband_onset_eV": null, "reflectance_percent": {"450 nm": 46, "550 nm": 42, "633 nm": 50, "650 nm": 50}, "permittivity_at_633_nm": {"ε1": -0.4, "ε2": 14}, "dip_in_reflectance": {"wavelength_nm": 550, "reflectance_percent": 42}, "interband_ε2": {"0.5 eV": 71, "0.75 eV": 53, "1 eV": 36, "1.25 eV": 26, "1.5 eV": 17, "2 eV": 13, "3 eV": 12, "5 eV": 8.3}, "plasmonic_quality_−ε1/ε2_at_633_nm": 0.03, "colour_CIELAB": {"L*": 73, "a*": 4, "b*": -2, "C*": 5}, "sunlight_absorbed_by_an_opaque_piece_percent": 43, "daylight_through_a_10_nm_film_percent": 34, "width_of_hyperbolic_range_eV": 0.0, "absorption_of_a_small_sphere_in_water_um2_per_um3": {"400 to 700 nm": 19, "700 to 1350 nm": 6.6}, "mean_interband_ε2_from_800_to_2500_nm": 39}, "ground_state": {"method": "r²SCAN", "program": "dft", "energy_above_hull_meV_per_atom": 49, "magnetic_order": "none"}, "notes_on_the_results": {"notes": ["The free electrons' plasma energy is 3.57 eV (4.2 along a, 3.9 along b and 2.4 along c). The plasmon is given for light polarised along a, where the crystal conducts best. That polarisation's ε₁ first rises through zero at 2.19 eV, but with an ε₂ of 12 that is too damped to count as a plasmon. The lowest zero that is sharp, or has little loss, is the plasmon at 14.66 eV.", "For light polarised along a, the ε₂ of the transitions between bands is already over 1 at 0.3 eV, the lowest energy that is looked at, so no onset is given. A clear window, in which it stays under 1 just above the plasmon, is looked for only where the plasmon lies under 5 eV.", "At 633 nm, by axis, ε is −1.9 + 14i along a, 3.9 + 18i along b and −3.2 + 9.1i along c.", "The absorption of a small sphere of it in water has no strong, clear peak between 0.5 and 5 eV, but rises to 51 μm² per μm³ by 5 eV. The sphere's plasmon needs ε₁ near −3.5 and a small ε₂.", "From 1.45 eV to 2.19 eV, ε₁ is negative for one polarisation and positive for another, and that is the widest of several such stretches. But to count as hyperbolic it has to be larger in size than ε₂ in both, and no such range is 0.05 eV wide. Within that stretch it comes nearest at 1.80 eV, where ε is −4.5 + 13i along a, 6.3 + 14i along b and −6.4 + 9.8i along c."]}, "run_times": {"this_property": ["r²SCAN single point with independent-particle optics (11 atoms, 288 k-points, 180 bands, k·p interpolation between the k-points): 3.9 min on 4 vCPUs (AMD EPYC)."]}}